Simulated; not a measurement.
{"formula": "HfCo2Al5", "space_group": "I4/mmm", "property": "magnetic moments under pressure", "method": {"name": "r²SCAN, from cells of slightly less and more volume with the shape and atoms relaxed, at 0 K", "program": "dft", "known_error": "In our tests of r²SCAN on three strongly magnetic metals, the net moment's fall with pressure was within 12% of the measured one in two of them, but three times too small in YFe₂, and in 29 crystals whose d ln m/d ln V was 1 or more, another meta-GGA found no magnetic order in half, and typically differed by a factor of two in the rest."}, "notes": ["The values leave out spin–orbit coupling.", "The remaining notes are on the crystal's structure and ground state.", "r²SCAN puts the magnetic metals Cr, Fe and Co too low in energy beside many of their compounds, so one that has been made can seem unstable, most of all where that element is among its competing phases."], "caution": "The crystal's structure or ground state is in some doubt; see the notes after the results.", "structure": {"cell": {"a": 3.943, "c": 14.549}, "sites": [["Hf", "2a", 0, 0, 0], ["Co", "4e", 0, 0, 0.2411], ["Al", "2b", 0, 0, 0.5], ["Al", "8g", 0, 0.5, 0.1501]], "relaxed_in": "r²SCAN", "starting_structure": "a calculated one, made by putting other elements into a structure from the Materials Project or the Crystallography Open Database and relaxing it with the learned potential PET-OMat"}, "values": {"log_moment_slope_with_log_volume": 7.3, "hydrostatic_bulk_modulus_GPa": 137}, "ground_state": {"method": "r²SCAN", "program": "dft", "energy_above_hull_meV_per_atom": 14, "magnetic_order": "ferromagnetic", "kind_of_order_is_decided_in_this_method": false}, "notes_on_the_results": {"notes": ["With 2% less and more volume (steps of 0.02 in ln V), and the shape and atoms relaxed, in the same magnetic order, the pressure changes by +2.85 and −2.62 GPa, which is a bulk modulus of 137 GPa. Each 1% of volume changes a by 0.32% and c by 0.36%.", "The integral of the spin density's size, which is 0.09 μB per atom, changes by −14.53% when squeezed and by +14.66% when stretched, so d ln m/d ln V is 7.30. The net moment changes by −0.053 and +0.053 μB per formula unit.", "The remaining notes are on the crystal's structure and ground state.", "The magnetic order is undecided, since the lowest states are too close to rank with confidence. DFT often gives a metal weak moments that the real one lacks, so this one's may not be real."]}, "run_times": {"this_property": ["r²SCAN relaxation in a fixed cell, 7 runs (8 atoms, 800 k-points, spin-polarised): from 10 s (1 step) to 31 s (4 steps) on 16 vCPUs, summing to 2.2 min."]}}